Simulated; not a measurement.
{"material": "amorphous SiO₂/largely crystalline HfO₂ with an oxide layer of 75% Ge and 25% Gd", "family": "dipole layers between amorphous silica and largely crystalline hafnia", "design": {"dopant": "Gd", "codopant": "Ge", "share": 75}, "added_cations_1e14_per_cm2": {"Gd": 1.81, "Ge": 5.44}, "method": "Learned potentials made this structure. NEP89 quenched the two films, and PET-MAD relaxed them, and then, with every mass set to 25 u, melted the middle of the stack at 5000 K, held it at 3200 K for 4.5 ps, cooled it to 1400 K in 9 ps and then to 100 K, and relaxed it. r²SCAN in VASP at 420 eV (PAW, Γ point, dipole correction) then relaxed it for up to 12 steps, towards 0.12 eV/Å. Atoms tagged 0 stayed where the potentials put them, and those tagged 2 moved as one body. A threshold shift is the vacuum step of a blank, which is the same stack with a layer of HfO₂, less this stack's. The learned potential is poor for open 4f shells, so it melted Y in place of Gd, and only the DFT relaxation tells the two apart. There Gd is trivalent, with its 4f electrons held in the core, so their levels are left out of the gap. Our DFT code has no PAW file of Eu, Gd or Yb with 4f in the core, so VASP calculated these cells. The undoped ones are our DFT code's.", "check_against_measurements": "This method missed its check: for six elements, differences between mean shifts were 0.32 V off, where 0.25 was allowed and predicting no change gives 0.44. That supports a large change's direction, and not its size. The other quantities are unchecked. Measured with Gd alone, in other stacks: about −0.35 V from a cap of unknown dose, though +0.11 V without the gate's silicon overlayer (Caraveo-Frescas et al., Applied Physics Letters, 2012). No measured shift was compared for Ge.", "limits": "There is no silicon channel, gate metal or fixed charge, and the layer was put at the interface by hand. The potentials have no explicit long-range electrostatics. PET-MAD's energies favour large dipoles more than r²SCAN's do, so it probably exaggerates differences between layers. The slab's free faces can set its gap. The melt's height is fixed by an assumed volume for each oxide, which the added thickness mostly repeats.", "note": "This is one small glass. Its step scatters from glass to glass by 0.6 to 1.2 V, depending on the layer, so only the mean of many is a prediction. A state's shares are of its weight inside VASP's PAW spheres, and another division would give other shares.", "zero_of_the_shifts": "The blank only adds HfO₂ to HfO₂, which should shift nothing, yet its vacuum step lies 0.26 ± 0.05 V from that of the stack with no layer, for an unknown cause. So the zero of these shifts is unsure by about that much, and those from the blank were mostly more negative than the measured ones. This layer's mean shift is negative from the blank and positive from the stack with no layer, so the calculation doesn't show which way it moves a threshold.", "threshold_shift_of_all_cells_V": {"mean": -0.176, "standard_error": 0.08, "cells": 125, "mean_from_the_stack_with_no_layer": 0.092}, "r2SCAN": {"vacuum_step_hafnia_less_silica_eV": -1.597, "slab_gap_eV": 4.068, "highest_filled_state_shares": {"O": 0.92, "Si": 0.0, "Hf": 0.08, "Ge": 0.0, "Gd": 0.0}, "lowest_empty_state_shares": {"O": 0.35, "Si": 0.01, "Hf": 0.41, "Ge": 0.16, "Gd": 0.07}, "threshold_shift_V": -0.078, "largest_force_left_eV_per_angstrom": 0.832, "dopants": {"Gd": {"effective_coordination_number": 5.16, "oxygen_bond_angstrom": 2.335, "share_of_its_oxygens_on_Si": 0.17, "share_of_its_oxygens_on_Hf": 0.67}, "Ge": {"effective_coordination_number": 4.1, "oxygen_bond_angstrom": 1.776, "share_of_its_oxygens_on_Si": 0.32, "share_of_its_oxygens_on_Hf": 0.45}}, "Si_O_Si_bridges": 43, "oxygens_on_one_Si": 10, "O_O_bonds": 0}, "structure_from_the_learned_potentials": {"cell_angstrom": [10.5, 10.5, 29.0], "elements": "O O O Si O O O Si Si Si O O O O Si O O O O O O O O O O Si Si O O O Si Si O Si O O Si O O O Si Si Si O Si O O Si O O O O O O O O Si O Si O O Si Si O Si O Si Si O Si O O O Hf O O Hf O O Hf O O O Hf O O Hf Hf Hf O O Hf Hf O O O Hf Hf O O O O O O O Hf O Hf Hf Hf O O O O O O O Hf O O Hf O O Hf O Hf O O O Hf Hf O Hf O O O O O O O O Hf Hf O Ge Ge O Ge O O Ge O O O O O O O Ge Ge O O O Gd O O Gd", "tags": "10011101101011011000001010011010111000100000101001110010001011000011011122122111111212222111221121222212211112121222111122112111111121211222212111111111111111111111111", "positions_angstrom": [[7.432, 1.404, 13.02], [8.244, 7.063, 5.172], [1.873, 1.411, 6.991], [0.772, 1.883, 12.026], [1.804, 8.35, 11.701], [2.483, 6.323, 10.164], [1.326, 9.439, 7.26], [6.97, 6.184, 10.801], [9.807, 2.722, 9.614], [7.905, 9.722, 8.467], [8.725, 3.736, 12.712], [9.821, 8.393, 6.45], [6.664, 7.738, 10.724], [0.571, 2.669, 15.509], [4.308, 3.884, 6.38], [1.377, 0.424, 11.867], [5.791, 3.079, 10.233], [9.495, 9.501, 8.797], [7.973, 9.884, 5.256], [5.726, 4.216, 5.657], [7.394, 2.097, 5.524], [3.8, 10.243, 7.485], [9.854, 1.456, 12.753], [7.485, 3.846, 7.573], [7.23, 5.726, 9.279], [7.238, 3.66, 5.96], [0.405, 1.994, 6.74], [0.607, 2.571, 10.577], [5.834, 5.312, 11.58], [1.698, 5.361, 7.727], [4.522, 9.152, 12.571], [2.68, 9.256, 8.108], [3.666, 3.928, 10.691], [2.284, 9.821, 11.169], [8.596, 2.101, 10.55], [7.784, 0.582, 7.586], [1.443, 4.853, 6.196], [3.001, 4.612, 5.686], [1.478, 2.956, 12.988], [8.394, 4.509, 5.182], [8.338, 4.94, 8.431], [3.43, 1.327, 7.381], [1.965, 6.646, 8.666], [0.536, 7.417, 8.723], [7.177, 9.146, 11.31], [4.382, 4.26, 7.984], [9.436, 4.275, 9.404], [0.031, 8.687, 7.853], [7.431, 8.528, 7.429], [2.246, 9.782, 9.571], [8.514, 9.283, 12.23], [3.769, 10.232, 11.614], [0.649, 3.451, 6.104], [0.347, 5.81, 5.393], [7.207, 9.976, 9.898], [4.195, 2.248, 6.293], [9.213, 5.822, 5.708], [9.158, 5.789, 7.335], [5.097, 3.867, 11.537], [9.852, 1.128, 5.86], [2.695, 5.937, 12.743], [1.774, 3.107, 14.571], [8.248, 0.815, 6.032], [3.086, 7.684, 8.047], [8.273, 8.459, 6.013], [10.147, 2.132, 8.136], [2.808, 7.06, 11.567], [4.401, 3.306, 9.335], [3.798, 1.894, 8.853], [8.492, 2.254, 12.18], [8.65, 4.243, 17.254], [6.063, 9.567, 12.409], [9.187, 1.024, 21.552], [5.264, 9.861, 22.253], [3.236, 9.576, 19.019], [3.99, 2.718, 23.451], [5.463, 6.182, 21.941], [9.974, 8.023, 18.238], [9.518, 7.755, 21.095], [9.837, 2.518, 17.066], [1.479, 6.521, 17.219], [6.579, 7.347, 18.035], [0.37, 0.975, 17.859], [2.883, 7.744, 23.197], [7.828, 9.829, 17.727], [1.095, 4.394, 21.758], [5.357, 2.648, 21.91], [7.817, 0.982, 23.089], [0.426, 6.391, 21.74], [3.581, 7.102, 18.478], [9.064, 0.929, 15.926], [7.283, 0.676, 19.449], [2.643, 4.397, 23.06], [3.444, 9.699, 23.646], [1.025, 2.353, 20.155], [7.066, 7.01, 20.858], [0.025, 2.593, 22.017], [2.162, 0.872, 18.997], [6.062, 8.13, 22.742], [6.912, 5.969, 23.438], [3.849, 4.302, 21.415], [6.378, 4.367, 21.534], [9.863, 9.048, 15.033], [8.777, 9.503, 23.051], [1.189, 8.339, 22.288], [10.157, 5.752, 17.864], [8.912, 3.821, 21.203], [4.993, 8.554, 18.575], [7.727, 3.952, 19.393], [8.038, 7.603, 22.612], [5.028, 9.437, 16.812], [9.186, 2.652, 23.57], [6.092, 2.503, 19.78], [1.512, 2.727, 23.623], [1.614, 6.153, 23.502], [1.167, 0.736, 22.082], [3.317, 1.332, 17.384], [8.127, 7.917, 19.314], [2.108, 4.623, 15.032], [1.144, 6.205, 19.79], [10.274, 9.832, 21.489], [3.917, 7.772, 21.539], [5.948, 9.532, 19.99], [4.832, 2.811, 18.051], [6.201, 0.039, 23.828], [2.021, 4.015, 19.717], [8.603, 9.749, 20.085], [3.385, 2.514, 19.506], [3.092, 2.122, 14.755], [1.67, 8.21, 18.689], [8.511, 10.406, 13.883], [10.02, 6.193, 13.577], [7.949, 4.295, 22.936], [3.907, 6.376, 15.688], [6.48, 0.92, 21.524], [5.273, 3.598, 15.995], [4.27, 7.706, 11.81], [6.711, 2.734, 23.419], [9.342, 6.028, 22.948], [3.867, 0.922, 21.575], [4.068, 6.01, 23.46], [9.907, 9.848, 17.003], [2.742, 1.118, 23.221], [6.131, 4.474, 18.266], [10.259, 7.313, 14.879], [2.595, 6.194, 14.443], [7.282, 5.509, 14.388], [4.854, 2.56, 14.659], [8.332, 6.11, 11.633], [0.908, 9.735, 19.797], [8.497, 5.394, 13.194], [9.348, 6.515, 16.159], [1.476, 9.332, 17.001], [3.888, 9.16, 14.033], [7.187, 9.624, 15.066], [0.59, 3.971, 18.179], [8.555, 2.187, 18.824], [1.506, 7.503, 14.777], [6.451, 10.472, 16.388], [3.128, 5.934, 17.218], [6.198, 1.214, 17.666], [8.702, 5.845, 19.224], [3.32, 4.424, 18.019], [6.915, 5.54, 16.472], [5.044, 3.21, 13.024], [5.328, 0.943, 15.144], [3.264, 10.336, 15.714]]}, "structure_after_r2SCAN": {"cell_angstrom": [10.5, 10.5, 29.0], "elements": "O O O Si O O O Si Si Si O O O O Si O O O O O O O O O O Si Si O O O Si Si O Si O O Si O O O Si Si Si O Si O O Si O O O O O O O O Si O Si O O Si Si O Si O Si Si O Si O O O Hf O O Hf O O Hf O O O Hf O O Hf Hf Hf O O Hf Hf O O O Hf Hf O O O O O O O Hf O Hf Hf Hf O O O O O O O Hf O O Hf O O Hf O Hf O O O Hf Hf O Hf O O O O O O O O Hf Hf O Ge Ge O Ge O O Ge O O O O O O O Ge Ge O O O Gd O O Gd", "tags": "10011101101011011000001010011010111000100000101001110010001011000011011122122111111212222111221121222212211112121222111122112111111121211222212111111111111111111111111", "positions_angstrom": [[7.802, 1.393, 13.232], [8.244, 7.063, 5.172], [1.873, 1.411, 6.991], [1.065, 1.983, 11.949], [1.985, 8.291, 11.72], [2.468, 6.227, 10.121], [1.326, 9.439, 7.26], [7.178, 6.058, 10.806], [9.89, 2.768, 9.634], [7.905, 9.722, 8.467], [8.975, 3.74, 13.275], [9.821, 8.393, 6.45], [7.206, 7.614, 11.009], [0.981, 2.924, 15.332], [4.308, 3.884, 6.38], [1.57, 0.481, 11.796], [5.916, 3.099, 10.076], [9.495, 9.501, 8.797], [7.973, 9.884, 5.256], [5.726, 4.216, 5.657], [7.394, 2.097, 5.524], [3.8, 10.243, 7.485], [10.21, 1.579, 12.796], [7.485, 3.846, 7.573], [7.226, 5.768, 9.228], [7.238, 3.66, 5.96], [0.405, 1.994, 6.74], [0.76, 2.611, 10.494], [5.957, 5.294, 11.561], [1.698, 5.361, 7.727], [4.795, 8.865, 12.43], [2.68, 9.256, 8.108], [3.798, 3.888, 10.698], [2.461, 9.785, 11.244], [8.758, 2.32, 10.778], [7.784, 0.582, 7.586], [1.443, 4.853, 6.196], [3.001, 4.612, 5.686], [1.864, 3.061, 12.823], [8.394, 4.509, 5.182], [8.338, 4.94, 8.431], [3.43, 1.327, 7.381], [1.965, 6.646, 8.666], [0.536, 7.417, 8.723], [7.462, 9.147, 11.334], [4.382, 4.26, 7.984], [9.492, 4.285, 9.327], [0.031, 8.687, 7.853], [7.431, 8.528, 7.429], [2.468, 9.76, 9.639], [8.849, 9.46, 12.083], [3.849, 10.14, 12.022], [0.649, 3.451, 6.104], [0.347, 5.81, 5.393], [7.194, 9.89, 9.893], [4.195, 2.248, 6.293], [9.213, 5.822, 5.708], [9.158, 5.789, 7.335], [5.281, 3.827, 11.439], [9.852, 1.128, 5.86], [3.207, 5.96, 12.579], [2.245, 3.245, 14.402], [8.248, 0.815, 6.032], [3.086, 7.684, 8.047], [8.273, 8.459, 6.013], [10.147, 2.132, 8.136], [3.003, 7.032, 11.393], [4.459, 3.292, 9.3], [3.798, 1.894, 8.853], [8.78, 2.377, 12.431], [9.04, 4.037, 17.031], [6.256, 9.485, 12.357], [9.546, 0.777, 21.218], [5.623, 9.613, 21.918], [3.668, 9.283, 18.793], [4.349, 2.471, 23.116], [5.822, 5.934, 21.606], [10.366, 7.76, 17.942], [9.869, 7.529, 20.786], [10.308, 2.387, 16.833], [1.928, 6.312, 16.982], [7.003, 7.131, 17.712], [0.861, 0.842, 17.604], [3.242, 7.496, 22.862], [8.2, 9.63, 17.424], [1.454, 4.147, 21.423], [5.716, 2.4, 21.576], [8.176, 0.734, 22.754], [0.785, 6.143, 21.406], [4.011, 6.789, 18.291], [9.622, 0.776, 15.726], [7.692, 0.444, 19.113], [3.002, 4.15, 22.725], [3.803, 9.451, 23.311], [1.483, 2.097, 19.888], [7.416, 6.769, 20.53], [0.384, 2.345, 21.683], [2.614, 0.596, 18.726], [6.422, 7.882, 22.408], [7.271, 5.721, 23.103], [4.209, 4.054, 21.08], [6.737, 4.119, 21.199], [10.299, 8.91, 14.959], [9.136, 9.255, 22.716], [1.548, 8.091, 21.953], [10.578, 5.554, 17.602], [9.277, 3.572, 20.881], [5.385, 8.264, 18.294], [8.13, 3.727, 19.054], [8.397, 7.355, 22.277], [5.37, 9.174, 16.534], [9.545, 2.404, 23.235], [6.511, 2.251, 19.465], [1.871, 2.48, 23.288], [1.973, 5.905, 23.167], [1.526, 0.488, 21.747], [3.737, 0.996, 17.102], [8.515, 7.671, 19.015], [2.838, 4.715, 14.804], [1.546, 6.03, 19.516], [10.634, 9.584, 21.154], [4.276, 7.524, 21.204], [6.382, 9.253, 19.667], [5.256, 2.582, 17.77], [6.56, -0.209, 23.494], [2.465, 3.744, 19.444], [9.07, 9.532, 19.679], [3.815, 2.249, 19.196], [3.405, 2.063, 14.575], [2.119, 7.936, 18.474], [9.032, 10.385, 13.845], [10.318, 6.429, 13.204], [8.308, 4.047, 22.601], [4.565, 6.298, 15.634], [6.84, 0.672, 21.189], [5.736, 3.292, 15.744], [4.458, 7.763, 11.239], [7.07, 2.486, 23.084], [9.701, 5.78, 22.613], [4.226, 0.674, 21.24], [4.427, 5.762, 23.125], [10.351, 9.683, 16.918], [3.102, 0.87, 22.886], [6.494, 4.255, 18.023], [10.78, 7.206, 14.697], [3.374, 6.433, 14.243], [7.559, 6.024, 14.143], [5.184, 2.301, 14.426], [8.572, 5.501, 11.392], [1.28, 9.494, 19.473], [8.825, 5.494, 13.11], [9.894, 6.174, 15.821], [1.896, 9.13, 16.838], [4.309, 8.243, 13.887], [7.619, 9.501, 14.792], [0.981, 3.788, 18.006], [8.956, 1.946, 18.513], [2.01, 7.477, 14.628], [6.758, 10.234, 16.089], [3.554, 5.662, 16.95], [6.572, 0.988, 17.35], [9.1, 5.632, 18.946], [3.704, 4.13, 17.713], [7.266, 5.371, 16.187], [5.387, 3.04, 12.839], [5.544, 0.621, 14.831], [3.556, 10.041, 15.426]]}, "run_times": ["melt and quench of 2 cells with the learned potential PET-MAD, 64 runs (167 atoms): 2,115 to 6,260 s each on 4 vCPUs (AMD EPYC, Intel Xeon).", "r²SCAN relaxation in VASP, 127 runs (167 atoms): 898 to 16,058 s each on 16 vCPUs (AMD EPYC, Intel Xeon).", "HSE06 single point in VASP, 4 runs (167 atoms): 1,691 to 2,529 s each on 16 vCPUs (AMD EPYC).", "r²SCAN relaxation in VASP, with no result as it passed its time limit: 24,004 s on 16 vCPUs (AMD EPYC)."]}